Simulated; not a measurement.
{"formula": "MgP2", "space_group": "P4_32_12", "property": "point defect", "of": {"defect": "P vacancy", "site": ["P", "8b", 0.0191, 0.0225, 0.6272]}, "method": {"name": "r²SCAN supercell at one k-point, searched from several starting structures in PBEsol, corrected for its size, and set against HSE06's band edges", "program": "VASP 6.6.1, with our DFT code for the band edges and the permittivity, and pydefect 0.10.1 for the correction"}, "notes": ["The remaining notes are on the crystal's structure and ground state.", "The gap in r²SCAN is typically 20 to 30% too narrow, by our tests."], "caution": "Some of these results are doubtful; see the notes after them.", "values": {"host_band_gap_eV": 2.15, "stable_charges": [1, 0, -1], "transition_levels": [{"charges": "+1/0", "above_valence_band_eV": 1.13, "below_conduction_band_eV": 1.02}, {"charges": "0/-1", "above_valence_band_eV": 1.27, "below_conduction_band_eV": 0.89}], "formation_energy_with_fermi_level_at_valence_band_top_eV": {"+1": 1.08, "0": 2.21, "-1": 3.48}, "formation_energy_with_fermi_level_in_mid_gap_eV": 2.16, "growth_for_these_energies": {"favours_the_defect": "most", "chemical_potentials_from_elements_at_0_K_eV": {"P": -0.19}, "in_equilibrium_with": ["the phases into which the crystal would decompose, in its place", "solid Mg₃P₂ from the Materials Project", "solid MgP₄ from the Materials Project"]}, "unpaired_electrons": {"+1": 0, "0": 1, "-1": 0}, "capture_of_a_carrier": {"charge_before": 0, "captures": "hole", "zero_phonon_line_eV": 1.13, "relaxation_energy_eV": 0.64, "mean_phonon_energy_meV": 19, "huang_rhys_factor": 33.0, "classical_barrier_to_nonradiative_capture_eV": 0.1, "emission_peak_if_radiative_eV": 0.5, "emission_width_at_300_K_eV": 0.44}}, "structure": {"cell": {"a": 5.31, "c": 19.639}, "sites": [["Mg", "8b", 0.1256, 0.3535, 0.1991], ["P", "8b", 0.0191, 0.0225, 0.6272], ["P", "8b", 0.196, 0.7199, 0.436]], "relaxed_in": "r²SCAN", "starting_structure": "a guess, made by putting other elements into another crystal's structure, and relaxing or resizing it with learned potentials"}, "ground_state": {"method": "r²SCAN", "program": "our DFT code", "energy_above_hull_meV_per_atom": 60, "magnetic_order": "none"}, "notes_on_the_results": {"notes": ["Charges from +3 to −1 were calculated, in a supercell of 96 atoms whose images lie 10.6 Å apart. There, at one mean-value k-point, away from Γ, VASP relaxed 15 defect structures with PBEsol, and then, with r²SCAN, the best at each charge that the defect held. A relaxation stops, often at its first step in the second functional, once it is predicted to gain under 4 meV more in the first or 8 meV in the second, and that gain is counted. One that runs out of steps may have up to 50 meV left. The size correction (after Kumagai and Oba) uses a static permittivity of 8.1 to 8.8 by axis. Of two sites it is on the one that is lowest at a charge of +1, by 0.00 eV in PBEsol. Its other charges were started only there, and on another site its levels may differ.", "Aligned by the mean electrostatic potential, HSE06's valence-band top lies 0.32 eV below r²SCAN's, and its conduction-band bottom 0.16 eV above r²SCAN's, whose gap is 1.67 eV with the supercell's settings. Unless it is said below, a deep level stays put while those edges move, so its depth changes by that edge's shift.", "At a charge of +1, one P atom nearby moves 1.0 Å, to lie between two empty sites, and then has 2 P at 2.27 to 2.32 Å. At a charge of 0, with one unpaired electron and 70% of the atoms' spin on two P, its 2 nearest P (at first 2.17 to 2.22 Å away) move by 0.1 to 0.5 Å inwards, and its 2 nearest Mg (at first 2.57 Å away) move by up to 0.2 Å inwards. At a charge of −1, its 2 nearest P (at first 2.17 to 2.22 Å away) move about 0.25 Å inwards, and its 2 nearest Mg (at first 2.57 Å away) move about 0.55 Å inwards.", "These energies put the crystal 60 meV per atom above its competing phases of other formulas, so it is taken as level with them, which narrows the chemical potentials' range or fixes them.", "At a charge of 0 the defect can capture a hole from the valence-band top, which frees 1.13 eV. The atoms then move, by 5.2 amu^½ Å in mass-weighted distance, and give 0.64 eV to phonons, so the emission peaks at 0.50 eV. By the forces that set off that motion, the phonons' mean energy is 19 meV, and so the Huang–Rhys factor is 33. That makes the band 0.26 eV wide at half its height in the cold, and 0.44 eV at 300 K. The two states' parabolas cross 0.10 eV up, which is the classical barrier to capture without light. Any error in HSE06's gap passes into these energies. Stiff modes rule the phonons' mean energy, so the Huang–Rhys factor is a lower bound. In our tests in GaN, this method's emission peaks were 0.15 to 0.9 eV too low.", "No growth is in equilibrium with so unstable a crystal. Its own atoms' chemical potentials are on average 0.06 eV higher than those that are used, and one element's may be many times that, which would shift the formation energies, but not the levels.", "The charge 0 is stable by only 0.07 eV, which is within this method's error, so it may not be stable at all. Only the nearest neighbours are listed, so longer bonds may be left out."], "on_the_method": {"known_error": "This sort of defect wasn't checked systematically, but donors' levels deeper than 0.1 eV were 0.4 eV from measured ones on average, and anion vacancies' 0.6 eV; formation energies were 0.5 eV off for Schottky and Frenkel pairs, nearly all in halides, and a like calculation of neutral oxygen vacancies was 0.8 eV off."}}, "run_times": {"this_property": ["Our DFT code, r²SCAN single point (24 atoms, 18 k-points): 14 s on 4 vCPUs (AMD EPYC).", "Our DFT code, HSE06 single point with band energies (24 atoms, 18 k-points, bands at 3 k-points): 2.5 min on 16 vCPUs (Intel Xeon).", "Our DFT code, r²SCAN single point with band energies (24 atoms, 36 k-points, bands at 4 k-points): 16 s on 4 vCPUs (AMD EPYC).", "Our DFT code, r²SCAN DFPT Γ-point phonons, permittivity and Born charges with their ground state (24 atoms, 32 k-points, further k-points of its own for the field's response): 2.0 min on 16 vCPUs (AMD EPYC).", "pydefect, finite-size charge corrections, 16 runs: 3 to 4 s each on 4 vCPUs (AMD EPYC), summing to 50 s.", "Its runs, timed or not, include those on the perfect crystal, and any on an element, but not those behind its hull of competing phases."]}}